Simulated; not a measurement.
{"formula": "Cs2LiAcBr6", "space_group": "P2_1/c", "property": "electric field gradients and quadrupole couplings", "method": {"name": "r²SCAN+rVV10", "program": "dft", "known_error": "In our tests on 74 crystals, 83 quadrupole couplings of various elements lay typically 10% from the measured ones, and within 25% four times in five, though small ones can be far off."}, "notes": ["The gradients are for atoms at rest. Vzz is the tensor's principal value of largest size. A coupling is the size of eQVzz/h, for the isotope's tabulated quadrupole moment Q (Stone, IAEA, INDC(NDS)-0833, 2021). A site's number counts its element's sites in the structure's order.", "We haven't compared a gradient at Ac with measurement, so the known error doesn't cover it.", "The values leave out spin–orbit coupling.", "The remaining notes are on the crystal's structure and ground state.", "The gap of a halide in r²SCAN+rVV10 is typically 25 to 35% too narrow, by our tests."], "values": {"sites": {"Cs": {"Vzz_1e21_V_per_m2": 2.58, "asymmetry": 0.54, "isotope": "133Cs", "quadrupole_coupling_size_MHz": 0.214, "highest_NQR_line_MHz": 0.044}, "Li": {"Vzz_1e21_V_per_m2": 0.006, "asymmetry": 0.26, "isotope": "7Li", "quadrupole_coupling_size_MHz": 0.0062, "highest_NQR_line_MHz": 0.0031}, "Ac": {"Vzz_1e21_V_per_m2": 1.43, "asymmetry": 0.61}, "Br1": {"Vzz_1e21_V_per_m2": 5.56, "asymmetry": 0.22, "Vzz_axis": "along its bonds to Ac and Li", "isotope": "79Br", "quadrupole_coupling_size_MHz": 41.5, "highest_NQR_line_MHz": 20.9}, "Br2": {"Vzz_1e21_V_per_m2": 5.57, "asymmetry": 0.21, "Vzz_axis": "along its bonds to Ac and Li", "isotope": "79Br", "quadrupole_coupling_size_MHz": 41.6, "highest_NQR_line_MHz": 20.9}, "Br3": {"Vzz_1e21_V_per_m2": 5.42, "asymmetry": 0.07, "Vzz_axis": "along its bonds to Ac and Li", "isotope": "79Br", "quadrupole_coupling_size_MHz": 40.5, "highest_NQR_line_MHz": 20.3}}}, "structure": {"cell": {"a": 7.999, "b": 7.993, "c": 13.903, "beta": 124.92}, "sites": [["Cs", "4e", 0.2439, 0.0246, 0.749], ["Li", "2a", 0, 0, 0], ["Ac", "2d", 0.5, 0, 0.5], ["Br", "4e", 0.1854, 0.2313, 0.4789], ["Br", "4e", 0.2479, 0.7066, 0.4797], ["Br", "4e", 0.2785, 0.0008, 0.2382]], "relaxed_in": "r²SCAN+rVV10", "starting_structure": "a calculated one from the Alexandria database"}, "ground_state": {"method": "r²SCAN+rVV10", "program": "dft", "energy_above_hull_meV_per_atom": 42, "magnetic_order": "none"}, "notes_on_the_results": {"notes": ["By Löwdin's projections, Br1's p orbital along the axis of Vzz holds 1.78 electrons, and the two across it 1.82 each on average; Br2's p orbital along the axis of Vzz holds 1.78 electrons, and the two across it 1.82 each on average; Br3's p orbital along the axis of Vzz holds 1.78 electrons, and the two across it 1.82 each on average. These counts move charge from anions to cations, so they compare only between sites with like neighbours, and to about 0.03 electron. In our tests an imbalance of under 0.2 electron followed the gradient poorly."]}, "run_times": {"this_property": ["r²SCAN+rVV10 single point with electric field gradients (20 atoms, 60 k-points): 28 s on 16 vCPUs (Intel Xeon).", "r²SCAN+rVV10 single point (20 atoms, 60 k-points): 36 s on 16 vCPUs (Intel Xeon).", "Together these used 17 vCPU-minutes."]}}